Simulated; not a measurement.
{"formula": "CaY2MoO6", "space_group": "P1", "property": "relaxed structure and formation energy", "method": {"name": "r²SCAN+U (U = 2.7 eV on Mo)", "program": "our DFT code", "known_error": "On oxides and halides with a U in our tests, it missed measured formation enthalpies by 0.03 eV per atom and volumes by 1% on average. Its competing phases and elements may have used any of our builds. Put on one zero, their energies agreed within 0.13 meV per atom in nine of ten, but about one magnetic run in fifty ended in another state."}, "notes": ["A learned potential took the relaxation's first steps, and DFT finished it. No distortion of lower symmetry was looked for, except any that an order of spins or orbitals brings, so the crystal may be unstable against one.", "The hull is built from a list of measured and predicted phases of these elements, in the same method. Most of those were relaxed by a learned potential and then loosely by DFT, which in a few left the potential's cell as it was.", "The energies of the metals with a U, and of O₂, F₂ and Cl₂, each have a shift that is fitted to measured formation enthalpies.", "A label such as Y1 counts that element's sites, in the structure's order.", "The formation energy is relative to fcc Ca, hcp Y (ferromagnetic in r²SCAN, unlike the real metal; the moments lower that metal by about 40 meV per Y atom), Mo's fitted energy and O₂'s fitted energy.", "Our list of phases has no other structure of this formula, so none was compared.", "In r²SCAN+U, our DFT code puts Mo₂O₃, of which our lists have no measured sample, 0.2 eV per Mo below a mixture of Mo and MoO₂, with the metal at its fitted energy. VASP, whose U acts on other orbitals, puts it 0.1 eV above. So the energy of a reaction in which trivalent Mo changes its valence is unsure by a few tenths of an eV per Mo, which can bear on the energy above the hull. The U also works against Mo–Mo bonds, and removes the pairs of MoO₂'s measured structure.", "Its gap is called direct or indirect in the zone of the magnetic cell, which is twice as large as the crystal's primitive cell and folds its bands.", "The gap in r²SCAN+U may be too narrow, but a U on Mo or W can also open a gap in a crystal that is really a metal.", "r²SCAN+U can choose the wrong magnetic order, or give one to a crystal that really has none."], "caution": "Some of these results are doubtful; see the notes after them.", "values": {"formation_energy_eV_per_atom": -3.226, "energy_above_hull_meV_per_atom": 73, "band_gap_eV": 1.81, "gap_is_direct": true, "least_direct_gap_eV": 1.81, "density_g_per_cm3": 4.97, "volume_Å3_per_atom": 13.68, "magnetic_order": "antiferromagnetic", "kind_of_order_is_decided_in_this_method": true, "net_moment_μB_per_formula_unit": 0.0, "dimensions_of_bonding": 3, "is_polar": true, "nearest_neighbours_Å": {"Mo–O": 2.01, "Y–O": 2.2, "Ca–O": 2.25}, "neighbours": {"Ca": "6 O at 2.25 to 2.47 Å [CaO₆ octahedron, angles 78 to 105°]", "Y1 and Y2": "6 O at 2.20 to 2.40 Å [YO₆ octahedron, angles 69 to 108°]", "Mo": "6 O at 2.01 to 2.15 Å [MoO₆ octahedron, angles 81 to 100°]", "O1, O2, O3, O4, O5 and O6": "1 Mo at 2.01 to 2.15 Å, 2 Y at 2.20 to 2.40 Å and 1 Ca at 2.25 to 2.47 Å"}, "shortest_distances_of_other_pairs_Å": {"Y–Mo": 3.12, "Ca–Y": 3.22, "Ca–Mo": 3.93, "Y–Y": 3.98}, "lowest_mixture_of_other_formulas": [{"formula": "Y2O3", "space_group": "Ia-3", "share_of_atoms": 0.5, "formation_energy_eV_per_atom": -3.96, "structure_is_from": "the Materials Project"}, {"formula": "CaMoO3", "space_group": "P2_1/c", "share_of_atoms": 0.5, "formation_energy_eV_per_atom": -2.637, "structure_is_from": "the Materials Project"}], "energy_above_that_mixture_meV_per_atom": 73}, "structure": {"cell": {"a": 5.63, "b": 5.645, "c": 5.876, "alpha": 117.83, "beta": 90.37, "gamma": 119.49}, "sites": [["Ca", "1a", 0, 0, 0], ["Y", "1a", 0.2138, 0.4358, 0.6507], ["Y", "1a", 0.7241, 0.4449, 0.1681], ["Mo", "1a", 0.5152, 0.0247, 0.5377], ["O", "1a", 0.137, 0.5384, 0.331], ["O", "1a", 0.323, 0.2008, 0.8075], ["O", "1a", 0.4068, 0.1875, 0.3407], ["O", "1a", 0.5988, 0.9314, 0.8152], ["O", "1a", 0.7756, 0.9236, 0.3403], ["O", "1a", 0.8839, 0.4915, 0.8176]], "relaxed_in": "r²SCAN+U (U = 2.7 eV on Mo)", "before_relaxation": {"source": "a calculated one from the Alexandria database", "space_group": "P1", "cell": {"a": 5.687, "b": 5.699, "c": 5.969, "alpha": 117.79, "beta": 90.27, "gamma": 119.53}, "sites": [["Ca", "1a", 0, 0, 0], ["Y", "1a", 0.2127, 0.4343, 0.6485], ["Y", "1a", 0.7242, 0.4446, 0.1677], ["Mo", "1a", 0.5152, 0.0262, 0.5404], ["O", "1a", 0.1351, 0.5394, 0.3332], ["O", "1a", 0.323, 0.204, 0.8095], ["O", "1a", 0.4088, 0.19, 0.3405], ["O", "1a", 0.5985, 0.9298, 0.8165], ["O", "1a", 0.7769, 0.9226, 0.341], ["O", "1a", 0.8871, 0.4934, 0.8207]]}}, "notes_on_the_results": {"notes": ["Through its 6 O, Ca shares a face with 1 Y, edges with 3 Y, and corners with 3 Y and 6 Mo. Through its 6 O, Y1 shares a face with 1 Ca, edges with 3 Mo, and corners with 3 Ca and 6 Y (Y–O–Y 121 to 132°). Through its 6 O, Y2 shares a face with 1 Mo, edges with 3 Ca, and corners with 6 Y (Y–O–Y 121 to 132°) and 3 Mo. Through its 6 O, Mo shares a face with 1 Y, edges with 3 Y, and corners with 6 Ca and 3 Y.", "Occupations of the d shells' natural orbitals, out of 1 for each spin, with U = 2.7 eV on Mo: Mo, majority 0.98 × 2, 0.38, 0.33, 0.26 and minority 0.33, 0.31, 0.20, 0.16, 0.15.", "The electrons with a U may settle in several states, and this is the lowest that a search found in this cell."]}, "run_times": {"relaxation_and_ground_state": ["The learned potential PET-MAD, first guess at the structure, which DFT may not use (10 atoms): 12 s on 4 vCPUs (AMD EPYC).", "Our DFT code, r²SCAN+U single point, 6 runs: from 11 s (10 atoms, 4×4×4 k-mesh, light settings) to 28 s (20 atoms, 24 k-points, spin-polarised, light settings) on 4 vCPUs (AMD EPYC), summing to 2.2 min.", "Our DFT code, r²SCAN+U single point, 8 runs (20 atoms, spin-polarised): from 11 s (32 k-points, light settings) to 50 s (196 k-points) on 16 vCPUs (AMD EPYC), summing to 2.2 min.", "Our DFT code, r²SCAN+U search for the lowest filling of the orbitals, 2 runs (spin-polarised, light settings): 21 s (20 atoms, 12 k-points) and 54 s (10 atoms, 3×3×3 k-mesh) on 4 vCPUs (AMD EPYC).", "Our DFT code, r²SCAN+U relaxation, 3 runs (10 atoms, spin-polarised): from 22 s (4×4×4 k-mesh, 8 steps) to 32 s (392 k-points, 2 steps) on 16 vCPUs (AMD EPYC), summing to 85 s.", "Our DFT code, r²SCAN+U single point with band energies, 2 runs (20 atoms, 196 k-points, spin-polarised): 46 s (bands at 7 k-points) and 66 s (bands at 101 k-points) on 16 vCPUs (AMD EPYC).", "Together these used 1.7 vCPU-hours."]}}